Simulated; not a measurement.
{"formula": "ZrS2", "space_group": "P-3m1", "property": "point defect", "of": {"defect": "interstitial H"}, "method": {"name": "HSE06 supercell at one k-point, with the atoms held where r²SCAN+rVV10 left them after a search in PBEsol, and corrected for its size", "program": "VASP 6.6.1, with our DFT code for the band gap and the permittivities, and pydefect 0.10.1 for the correction", "known_error": "Hydrogen's levels were 0.09 eV from measured ones on average in eight semiconductors."}, "notes": ["Charges from +1 to −1 were calculated, in a supercell of 54 atoms whose images lie 11.0 Å apart. There, at one mean-value k-point, away from Γ, VASP relaxed eleven defect structures with PBEsol, and then, with r²SCAN+rVV10, the best at each charge that the defect held. A relaxation stops, often at its first step in the second functional, once it is predicted to gain under 4 meV more in the first or 8 meV in the second, and that gain is counted. One that runs out of steps may have up to 50 meV left. The size correction (after Kumagai and Oba) uses a static permittivity of 6 to 43 by axis.", "Only the nearest neighbours are listed, so longer bonds may be left out.", "A shallow level's depth isn't the hybrid's own, since the model takes its mass and permittivity from the study in r²SCAN.", "The remaining notes are on the crystal's structure and ground state.", "A crystal with this formula and space group has been made, but this one began from another, predicted structure, and needn't have the same arrangement of atoms.", "The gap in r²SCAN+rVV10 is typically 20 to 30% too narrow, by our tests."], "structure": {"cell": {"a": 3.674, "c": 5.862}, "sites": [["Zr", "1a", 0, 0, 0], ["S", "2d", "1/3", "2/3", 0.2461]], "relaxed_in": "r²SCAN+rVV10", "starting_structure": "a guess, made by putting other elements into another crystal's structure, and relaxing or resizing it with learned potentials"}, "values": {"host_band_gap_eV": 1.68, "stable_charges": [1, 0], "transition_levels": [{"charges": "+1/0", "above_valence_band_eV": 1.66, "below_conduction_band_eV": 0.02, "kind": "shallow donor"}]}, "ground_state": {"method": "r²SCAN+rVV10", "program": "our DFT code", "energy_above_hull_meV_per_atom": 0, "magnetic_order": "none"}, "notes_on_the_results": {"notes": ["VASP then ran HSE06 on three of the defect's structures and on the perfect cell, with the atoms held. Those are the states that were stable in r²SCAN or might become so, and the hybrid hasn't tested any other charge. The valence-band top is the perfect cell's highest level, moved by r²SCAN's step from its k-point to the true top, and the gap of 1.7 eV is HSE06's by our DFT code.", "As the Fermi level rises through the gap, the defect's charge goes from +1 to 0. (+1/0) is shallow: no deeper state of its electron was found, and a hydrogen-like model with a calculated band mass of 0.68 free-electron masses binds it by roughly 0.019 eV. No negative state was found to be stable in the gap (though −1 misses by only 0.02 eV).", "Counting from the valence-band top, the study from r²SCAN+rVV10's energies, in the same gap, has (+1/−1) at 1.62 eV.", "At a charge of +1, it has 1 S at 1.36 Å.", "The remaining notes are on the crystal's structure and ground state.", "The crystal's relaxation began in space group P-3m1 with 9 atoms in the primitive cell, and ended within 0.03 Å of a smaller cell in that group."]}, "run_times": {"this_property": ["Our DFT code, r²SCAN single point, 2 runs (3 atoms): 3 s (144 k-points) and 4 s (700 k-points) on 4 vCPUs (AMD EPYC).", "Our DFT code, r²SCAN single point with band energies, 2 runs (3 atoms, 144 k-points): 4 s (bands at 41 k-points) and 6 s (bands at 127 k-points) on 4 vCPUs (AMD EPYC).", "Our DFT code, HSE06 single point with band energies (3 atoms, 288 k-points, bands at 3 k-points): 15 s on 16 vCPUs (Intel Xeon).", "Our DFT code, r²SCAN single point with band energies (3 atoms, 288 k-points, bands at 4 k-points): 4 s on 4 vCPUs (Intel Xeon).", "Our DFT code, r²SCAN DFPT Γ-point phonons, permittivity and Born charges with their ground state (3 atoms, 288 k-points, further k-points of its own for the field's response): 17 s on 4 vCPUs (Intel Xeon).", "pydefect, finite-size charge corrections, 14 runs: 2 to 3 s each on 4 vCPUs, summing to 33 s.", "Its runs, timed or not, include those on the perfect crystal, and the semilocal search for the defect's structures."]}}